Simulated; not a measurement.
{"formula": "CdAlSbTe", "space_group": "R3m", "property": "effective masses", "method": {"name": "r²SCAN+rVV10 without spin–orbit coupling or phonons, as the bare bands' conductivity masses, averaged over each edge's carriers at 300 K", "program": "The DFT code and BoltzTraP2 26.3.1", "known_error": "In our tests against HSE06 with spin–orbit coupling, r²SCAN's mean masses were 8% off for the electrons of 12 semiconductors and 13% off for the holes of nine, which were mostly too light."}, "notes": ["A carrier's mass is the harmonic mean over directions.", "The distance to the next band is the least at one k-point, among the states within 0.1 eV of the edge.", "Spin–orbit coupling on its heavy atoms can change the masses markedly.", "Spin–orbit coupling splits a degenerate valence top, and can make the holes' density-of-states mass lighter.", "The remaining notes are on the crystal's structure and ground state.", "The gap in r²SCAN+rVV10 is typically 20 to 30% too narrow, by our tests.", "With spin–orbit coupling a gap in r²SCAN+rVV10 is usually too narrow, so it needn't be nearer the real one than the gap without."], "structure": {"cell": {"a": 4.446, "c": 22.143}, "sites": [["Cd", "3a", 0, 0, 0], ["Al", "3a", 0, 0, 0.4946], ["Sb", "3a", 0, 0, 0.1251], ["Te", "3a", 0, 0, 0.6142]], "relaxed_in": "r²SCAN+rVV10", "starting_structure": "a calculated one from the Materials Project"}, "values": {"electron_mass_mₑ": 0.11, "electron_masses_by_direction_mₑ": {"in the ab plane": 0.1, "along c": 0.13}, "electron_density_of_states_mass_mₑ": 0.11, "effective_density_of_conduction_states_at_300_K_per_cm3": 8.6e+17, "conduction_bottom_at": "Γ", "distance_to_the_next_conduction_band_eV": 0.38, "hole_mass_mₑ": 0.42, "hole_masses_by_direction_mₑ": {"in the ab plane": 0.32, "along c": 1.1}, "hole_density_of_states_mass_mₑ": 1.0, "effective_density_of_valence_states_at_300_K_per_cm3": 2.7e+19, "valence_top_at": "Γ", "distance_to_the_next_valence_band_eV": 0.0}, "ground_state": {"method": "r²SCAN+rVV10", "program": "dft", "energy_above_hull_meV_per_atom": 15, "magnetic_order": "none"}, "notes_on_the_results": {"notes": ["Two bands meet at the valence top."]}, "run_times": {"this_property": ["r²SCAN+rVV10 single point with band energies, 4 runs (4 atoms, 75 k-points): from 11 s (bands at 58 k-points) to 23 s (bands at 251 k-points) on 4 vCPUs (AMD EPYC), summing to 76 s.", "r²SCAN+rVV10 single point with band energies, 2 runs (4 atoms, 75 k-points, bands at 320 k-points): 7 to 10 s each on 16 vCPUs (AMD EPYC).", "BoltzTraP2, band interpolation and Boltzmann transport (4 atoms, 5 bands, 781 irreducible k-points): 40 s on 4 vCPUs (Intel Xeon).", "Together these used 12 vCPU-minutes."]}}